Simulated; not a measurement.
{"formula": "Ba8Au2Si", "space_group": "Cm", "property": "Mössbauer parameters", "of": {"nucleus": "197Au"}, "method": {"name": "r²SCAN", "program": "dft", "known_error": "Those of linear gold(I) were 11 to 38% too small, and those of square-planar gold(III) up to 1.9 mm/s off, most of all where the measured one is near zero. These runs use the DFT code's usual PAW data, as the ground state did."}, "notes": ["The hyperfine field rests on the calculated magnetic order, leaves out its orbital and dipolar parts, which can be as large, and isn't given as a value. It has hardly been tested at this nucleus, and may be several times off.", "Spin–orbit coupling is left out, which can move the gradients at and beside Au. In our tests it moved some heavy elements' by next to nothing, and Bi's in Bi₂Se₃ by over half.", "The gradients are those of the magnetic state, whose order, uneven filling of the orbitals or slight distortion can give a site a gradient or an asymmetry that the structure's symmetry forbids.", "The line was fitted to shifts from −1.47 to +2.45 mm/s, so one outside that range may be further off."], "caution": "The crystal's structure or ground state is in some doubt; see the notes after the results.", "values": {"sites": {"Au": {"isomer_shift_mm_per_s": null, "quadrupole_splitting_mm_per_s": -1.93, "Vzz_1e21_V_per_m2": -17.6, "asymmetry": 0.44, "Vzz_axis": "at 72° to its shortest bond (to Ba)", "contact_hyperfine_field_T": null}}}, "structure": {"cell": {"a": 9.881, "b": 14.099, "c": 7.864, "beta": 108.24}, "sites": [["Ba", "2a", 0, 0, 0], ["Ba", "2a", 0.2955, 0, 0.5866], ["Ba", "4b", 0.1427, 0.3134, 0.7672], ["Ba", "4b", 0.3498, 0.3651, 0.3875], ["Ba", "4b", 0.4355, 0.1415, 0.1423], ["Au", "4b", 0.1503, 0.177, 0.2995], ["Si", "2a", 0.6605, 0, 0.0297]], "relaxed_in": "r²SCAN", "starting_structure": "a calculated one from the Alexandria database"}, "ground_state": {"method": "r²SCAN", "program": "dft", "energy_above_hull_meV_per_atom": 91, "magnetic_order": "antiferromagnetic", "kind_of_order_is_decided_in_this_method": false}, "notes_on_the_results": {"notes": ["The parameters are for atoms at rest. Velocities are for the γ ray of 77.3 keV. The splitting has the sign of eQVzz, for the ground level's tabulated quadrupole moment Q of +547 mb (Stone, IAEA, INDC(NDS)-0833, 2021).", "At Au the isomer shift comes out as +7.41 mm/s.", "At Au the calculation gives a contact hyperfine field of size 14.1 T.", "By Löwdin's projections in the DFT code, Au's d orbitals hold 9.70 electrons, and dxy + dx²−y² − (dxz + dyz)/2 − dz² is −0.02, with z along the axis of Vzz. These counts move charge from anions to cations, so they compare only between sites with like neighbours, and to about 0.03 electron. A positive imbalance makes Vzz more positive, but uneven p orbitals, which aren't counted, often outweigh it.", "The isomer shift is against a source in Pt, from the density at the nucleus by a straight line that is fitted to the measured shifts of 12 sites. It misses those by nearly a fifth of their range, so the shift isn't given as a value.", "The remaining notes are on the crystal's structure and ground state.", "The magnetic order is undecided, since the lowest states are too close to rank with confidence. Only some starts reach its moments, and DFT often gives such a metal moments that the real one lacks, so this one's may not be real."]}, "run_times": {"this_property": ["r²SCAN single point with electric field gradients (22 atoms, 189 k-points, spin-polarised): 11 min on 16 vCPUs (Intel Xeon).", "r²SCAN single point with electric field gradients on a coarser k-mesh as a check (22 atoms, 96 k-points, spin-polarised): 3.3 min on 16 vCPUs (Intel Xeon).", "r²SCAN single point (22 atoms, 100 k-points, spin-polarised): 42 min on 16 vCPUs (Intel Xeon).", "Together these used 15 vCPU-hours."]}}